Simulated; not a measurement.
{"formula": "Tl6NpCl12", "space_group": "P-1", "property": "magnetic ground state among collinear orders", "method": {"name": "r²SCAN+U (U = 1 eV on Np)", "program": "dft", "known_error": "Our tests don't give its error for the magnetic order of a compound of Np or Pu, and it can choose the wrong order, or give one to a crystal that really has none."}, "notes": ["The moments are spins alone, and a site's is that within a sphere whose radius is about 0.4 of its atom's shortest bond.", "A label such as Np1 counts that element's sites, in the structure's order.", "The values with spin–orbit coupling rest on a further run, with no atom moved and the spins started along c. All the others leave it out. A small change in an actinide's spin doesn't show that the coupling matters little.", "The moments on neptunium are the spins alone, without the orbital moment, which opposes the spin and is usually as large or larger. The real moments on neptunium, and their order, may be quite different, or they may vanish."], "caution": "Some of these results are doubtful; see the notes after them.", "values": {"magnetic_order": "ferrimagnetic", "kind_of_order_is_decided_in_this_method": false, "net_moment_μB_per_formula_unit": 0.0, "site_moments_μB": {"Np1": 2.87, "Np2": -2.87}, "with_spin_orbit": {"sizes_of_spin_moments_μB": {"Np": 2.73}}, "without_it_on_the_same_k_points": {"sizes_of_spin_moments_μB": {"Np": 2.87}}, "list_of_orders": [{"order": "the ground state's order (spins opposed in none of the Np–Np pairs at 8.48 Å, none at 8.57 Å and all at 8.88 Å)", "energy_meV_per_magnetic_atom": -2.8}, {"order": "spins opposed in all of the Np–Np pairs at 8.48 Å, none at 8.57 Å and none at 8.88 Å", "energy_meV_per_magnetic_atom": -1.3}, {"order": "spins opposed in all of the Np–Np pairs at 8.48 Å, all at 8.57 Å and all at 8.88 Å", "energy_meV_per_magnetic_atom": -0.3}, {"order": "spins opposed in none of the Np–Np pairs at 8.48 Å, all at 8.57 Å and none at 8.88 Å", "energy_meV_per_magnetic_atom": -0.1}, {"order": "parallel spins", "energy_meV_per_magnetic_atom": 0}]}, "structure": {"cell": {"a": 8.569, "b": 8.768, "c": 17.839, "alpha": 96.44, "beta": 101.09, "gamma": 99.44}, "sites": [["Tl", "2i", 0.1257, 0.3162, 0.3014], ["Tl", "2i", 0.1722, 0.2978, 0.7903], ["Tl", "2i", 0.3016, 0.6369, 0.0695], ["Tl", "2i", 0.3435, 0.6247, 0.5657], ["Tl", "2i", 0.364, 0.8717, 0.347], ["Tl", "2i", 0.3687, 0.8083, 0.8284], ["Np", "1a", 0, 0, 0], ["Np", "1b", 0, 0, 0.5], ["Cl", "2i", 0.0043, 0.0654, 0.6502], ["Cl", "2i", 0.0378, 0.3018, 0.0352], ["Cl", "2i", 0.0569, 0.2924, 0.4821], ["Cl", "2i", 0.0576, 0.0267, 0.8605], ["Cl", "2i", 0.1021, 0.6479, 0.2027], ["Cl", "2i", 0.2087, 0.4982, 0.7006], ["Cl", "2i", 0.3081, 0.9947, 0.5248], ["Cl", "2i", 0.3086, 0.0016, 0.048], ["Cl", "2i", 0.3448, 0.4784, 0.9116], ["Cl", "2i", 0.3845, 0.5521, 0.3992], ["Cl", "2i", 0.3992, 0.1586, 0.7788], ["Cl", "2i", 0.4126, 0.1816, 0.2764]], "relaxed_in": "r²SCAN+U (U = 1 eV on Np)", "starting_structure": "a calculated one from the Alexandria database"}, "ground_state": {"method": "r²SCAN+U", "program": "dft", "energy_above_hull_meV_per_atom": 43}, "notes_on_the_results": {"notes": ["By their coarse meshes of k-points, the list's energies can be several meV off.", "The crystal's relaxation began in space group R-3 with 19 atoms in the primitive cell, and didn't keep that symmetry.", "The magnetic order is undecided, since the states that were compared may fill their orbitals differently. The values are for the one that ends lowest. Its opposed Np moments are equal, as in an antiferromagnet, and it counts as ferrimagnetic only because no symmetry relates their sites. Spins are parallel out to 8.77 Å, and opposed in all of the Np1–Np2 pairs at 8.92 Å and in all at 11.12 Å.", "This is the lowest state found from 12 collinear starts. The list's distances and energies, per Np, are from rougher runs with fewer k-points, on one structure from earlier in the search, far from the final one. With the two compared states relaxed and with the full k-points, this state lies 874 meV per Np below parallel spins.", "This order ends lower than in the list, after a relaxation that strains the crystal by up to 6.5% and shifts atoms by up to 1.17 Å.", "A start with parallel spins that is relaxed from this order's structure ends level with it. So the larger difference holds a change of structure, and isn't only a coupling of the spins.", "The starting structure's symmetry leaves electrons in a partly filled degenerate level, so strains that split it were tried too, and led to this state. Parallel spins weren't found with it split alike, so the difference between the two isn't a coupling of spins alone.", "Spin–orbit coupling, which the search of orders leaves out, splits an f shell's levels by itself, so the real crystal may gain nothing by distorting.", "The spins lie far apart for so large a coupling. So the final difference probably comes from a distortion or a state that only one of the orders reached.", "The electrons with a U may settle in several states, and this is the lowest that a search found in this cell. The orbitals with a U have less symmetry than the starting structure, and the atoms were free to follow. An order of f orbitals can distort a crystal far more here than it really does."]}}